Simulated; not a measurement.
{"formula": "BN", "space_group": "P6_3/mmc", "property": "a dopant's or impurity's charge states, levels and formation energy", "of": {"defect": "S on N's site"}, "series": ["Guests on N's site in BN (P6_3/mmc)", "S on N's site in different crystals"], "results": {"r²SCAN+rVV10": {"method": {"name": "r²SCAN+rVV10 supercell at one k-point, searched from several starting structures in PBEsol, corrected for its size, and set against HSE06's band edges, with the energies of the states that are stable or nearly so from a larger supercell of 200 atoms", "program": "VASP 6.6.1 for the supercells and the alignment of the band edges, and our DFT code for the host's permittivities, gap in HSE06 and competing phases, with our own scripts for the search, the relaxations and the size correction", "known_error": "As it's run here, 16 levels of single donors were 0.12 eV from measured ones on average, or 39% of their mean depth. It gave no value for 4 more, which may be the harder ones. The tests of the method as it's run here weren't blind: the calculation, and our rules for which values count, were refined after results on those cases had been seen, though nothing was fitted to them. With earlier builds and no larger supercell, a blind test missed our pass mark on 20 donors, whose depths were 0.15 eV from measured ones on average (75% of the mean depth). Formation energies were checked only for 8 interstitial 3d metals in Si, and were 0.43 eV (16%) from measured ones on average, and mostly too low.", "formation_energies": "They are VASP's, all lowered by 0.13 eV, which is our DFT code's difference from it on single points at a charge of +1, each with its own elements. That is because VASP's PAW files here are lighter."}, "values": {"host_band_gap_in_HSE06_eV": 5.51, "stable_charges": [1, 0, -1], "transition_levels": [{"charges": "+1/0", "above_valence_band_eV": 3.89, "below_conduction_band_eV": 1.62}, {"charges": "0/-1", "above_valence_band_eV": 4.4, "below_conduction_band_eV": 1.11}], "formation_energy_with_fermi_level_at_valence_band_top_eV": {"+1": 0.2, "0": 4.1, "-1": 8.5}, "formation_energy_with_fermi_level_in_mid_gap_eV": 2.96, "growth_for_these_energies": {"favours_the_defect": "most", "chemical_potentials_from_elements_at_0_K_eV": {"S": -0.73, "N": -2.56}, "in_equilibrium_with": ["solid BS from our own calculations"]}, "unpaired_electrons": {"+1": 0, "0": 1, "-1": 0}, "capture_of_a_carrier": {"charge_before": 0, "captures": "hole", "zero_phonon_line_eV": 3.89, "relaxation_energy_eV": 0.61, "mean_phonon_energy_meV": 97, "huang_rhys_factor": 6.3, "classical_barrier_to_nonradiative_capture_eV": 4.45, "emission_peak_if_radiative_eV": 3.29, "emission_width_at_300_K_eV": 0.58}}, "bader_charges": {"method": "Bader's partition of r²SCAN+rVV10's density in our DFT code, on VASP's structures and spins, in units of e. They are usually much smaller than formal charges.", "by_the_cell's_charge": {"+1": {"guest": -1.38, "atom_that_it_replaces": -2.31, "nearest_neighbours": [{"element": "B", "count": 3, "mean_charge": 2.22, "in_the_perfect_crystal": 2.31}]}, "0": {"guest": -1.49, "atom_that_it_replaces": -2.31, "nearest_neighbours": [{"element": "B", "count": 3, "mean_charge": 2.1, "in_the_perfect_crystal": 2.31}]}, "−1": {"guest": -1.53, "atom_that_it_replaces": -2.31, "nearest_neighbours": [{"element": "B", "count": 4, "mean_charge": 1.97, "in_the_perfect_crystal": 2.31}]}}}, "second_code": {"method": "Our DFT code repeated the stable states in r²SCAN+rVV10 as single points on VASP's structures and spins, with its own PAW files and its own energies of the elements. It then searched each for a lower electronic state, with the spin free and the atoms held. The structures, the band edges, any change in a larger supercell and any hydrogen-like estimate are taken from the first calculation, so those aren't checked.", "levels_above_valence_band": {"(+1/0)": {"VASP_eV": 3.89, "dft_eV": 3.89, "difference_as_percent_of_the_gap": -0.1}, "(0/−1)": {"VASP_eV": 4.4, "dft_eV": 4.39, "difference_as_percent_of_the_gap": -0.2}}, "formation_energy_from_the_elements_in_mid_gap": {"VASP_eV": 4.92, "dft_eV": 4.79, "difference_as_percent": -2.7}, "search_by_charge": {"+1": "It found no state more than 0.05 eV lower.", "0": "It found no state more than 0.05 eV lower.", "−1": "It found no state more than 0.05 eV lower."}}, "g0w0": {"method": "Our DFT code ran G₀W₀ from r²SCAN, without spin–orbit coupling, on the host's own cell, with a k-mesh of 6×6×2, and on the defect's closed shells, with the supercell's 96 sites and one k-point. A closed shell's quasiparticle gives the level with the atoms held, and our own code corrects that for the cell's size, taking its charge as a point. VASP's energy of the relaxation that follows is added where an electron leaves, and subtracted where one arrives. A level that takes several electrons at once is the mean of its steps. These levels weren't converged in the cell's size or checked against measurements, and a d or f level can depend strongly on the functional from which G₀W₀ starts.", "host's_gap_eV": 6.34, "levels": {"(+1/0)": {"r²SCAN+rVV10's_level_as_percent_of_HSE06's_gap": 71, "G₀W₀'s_level_above_its_valence_band_eV": 4.36, "as_percent_of_its_gap": 69, "steps": [{"from_charge": 1, "to_charge": 0, "G₀W₀'s_level_with_the_atoms_held_eV": 4.81, "r²SCAN+rVV10's_relaxation_energy_eV": 0.42, "change_in_a_larger_supercell_eV": -0.02}]}, "(0/−1)": {"r²SCAN+rVV10's_level_as_percent_of_HSE06's_gap": 80, "G₀W₀'s_level_above_its_valence_band_eV": 4.75, "as_percent_of_its_gap": 75, "steps": [{"from_charge": -1, "to_charge": 0, "G₀W₀'s_level_with_the_atoms_held_eV": 3.87, "r²SCAN+rVV10's_relaxation_energy_eV": 0.9, "change_in_a_larger_supercell_eV": -0.02}]}}}}, "HSE06": {"method": {"name": "HSE06 supercell at one k-point, with the atoms relaxed from where r²SCAN+rVV10 left them after a search in PBEsol, and corrected for its size, with r²SCAN+rVV10's changes of energy in a larger supercell of 200 atoms", "program": "Our DFT code, after the semilocal runs in VASP 6.6.1, with our own scripts for the search, the relaxations and the size correction", "known_error": "As it's run here, 19 levels of single donors were 0.10 eV from measured ones on average, or 32% of their mean depth. It gave no value for 1 more, which may be the harder ones. The tests of the method as it's run here weren't blind: the calculation, and our rules for which values count, were refined after results on those cases had been seen, though nothing was fitted to them. With an earlier build of VASP, no larger supercell and the atoms held, a blind test missed our pass mark on 20 donors, whose depths were 0.13 eV from measured ones on average (59% of the mean depth)."}, "values": {"host_band_gap_eV": 5.51, "stable_charges": [1, 0, -1], "transition_levels": [{"charges": "+1/0", "above_valence_band_eV": 4.0, "below_conduction_band_eV": 1.52}, {"charges": "0/-1", "above_valence_band_eV": 4.4, "below_conduction_band_eV": 1.11}], "capture_of_a_carrier": {"charge_before": 0, "captures": "hole", "zero_phonon_line_eV": 4.0, "relaxation_energy_eV": 0.64, "mean_phonon_energy_meV": 94, "huang_rhys_factor": 6.8, "classical_barrier_to_nonradiative_capture_eV": 4.43, "emission_peak_if_radiative_eV": 3.36, "emission_width_at_300_K_eV": 0.59}}}, "DD-RSH-CAM": {"method": {"name": "DD-RSH-CAM supercell at one k-point, with the atoms relaxed from where r²SCAN+rVV10 left them after a search in PBEsol, and corrected for its size, with r²SCAN+rVV10's changes of energy in a larger supercell of 200 atoms", "program": "Our DFT code, after the semilocal runs in VASP 6.6.1, with our own scripts for the search, the relaxations and the size correction", "known_error": "As it's run here, 20 levels of single donors were 0.15 eV from measured ones on average, or 50% of their mean depth, and mostly too deep. The tests of the method as it's run here weren't blind: the calculation, and our rules for which values count, were refined after results on those cases had been seen, though nothing was fitted to them. With an earlier build of VASP, no larger supercell and the atoms held, a blind test missed our pass mark on 17 donors, whose depths were 0.19 eV from measured ones on average (79% of the mean depth)."}, "values": {"host_band_gap_eV": 6.73, "stable_charges": [1, 0, -1], "transition_levels": [{"charges": "+1/0", "above_valence_band_eV": 4.85, "below_conduction_band_eV": 1.88}, {"charges": "0/-1", "above_valence_band_eV": 5.25, "below_conduction_band_eV": 1.48}], "capture_of_a_carrier": {"charge_before": 0, "captures": "hole", "zero_phonon_line_eV": 4.85, "relaxation_energy_eV": 0.63, "mean_phonon_energy_meV": 97, "huang_rhys_factor": 6.4, "classical_barrier_to_nonradiative_capture_eV": 7.12, "emission_peak_if_radiative_eV": 4.22, "emission_width_at_300_K_eV": 0.59}}}}, "agreement": "The functionals r²SCAN+rVV10, HSE06 and DD-RSH-CAM agree that this defect can turn positive (a donor level) or negative (an acceptor level), and that it is stable at a charge of +1, 0 and −1. A level counts here however deep it is, and needn't dope the crystal. Of the levels that can be compared, (+1/0) differs most: r²SCAN+rVV10, HSE06 and DD-RSH-CAM put it 71%, 73% and 72% of the way up their gaps, and differ by 2% of the gap. These results aren't independent: the hybrids start from r²SCAN+rVV10's structures and spins, or from each other's, and try no other charge, and r²SCAN+rVV10 takes HSE06's band edges.", "formation_energy_from_the_elements_in_mid_gap": {"about": "The guest comes from its element at 0 K, and any atom that it replaces returns to its own, so no compound limits their chemical potentials. The Fermi level is in the middle of HSE06's gap, and each method has its own lowest charge there. The elements have r²SCAN's structures and magnetic orders in each method, but for weak moments and moves worth under 0.05 eV, and any change that r²SCAN found in a larger supercell is added in each. Unless it's noted otherwise, the r²SCAN and rev-vdW-DF2 values are VASP's, shifted by our DFT code's difference from it on single points in r²SCAN. The HSE06 value comes from the same code and supercells as its levels, with no dispersion forces. The rev-vdW-DF2 value comes from single points in VASP on r²SCAN's structures and spins, at each charge within 0.5 eV of the lowest in r²SCAN. HSE06's and rev-vdW-DF2's formation energies haven't been checked against measurements.", "r²SCAN+rVV10": {"program": "VASP, shifted towards our DFT code", "charge": 1, "energy_eV": 4.79}, "HSE06": {"program": "our DFT code", "charge": 1, "energy_eV": 4.75, "by_charge_with_fermi_level_at_valence_band_top_eV": {"+1": 1.99, "0": 5.99, "−1": 10.39}}, "rev-vdW-DF2": {"program": "VASP, shifted towards our DFT code", "charge": 1, "energy_eV": 4.76}, "agreement": {"on_the_sign": "they agree", "spread_eV": 0.04, "spread_as_percent_of_the_mean_size": 1}}, "explaining_quantities": {"about": "These are for the first supercell, and the charges that came out stable, except those whose energy is only an estimate. Each functional relaxes from the last one's structure, and stops once it's predicted to gain under 8 meV more (16 in r²SCAN, after its first step), so distances may be a few hundredths of an Å off its own minimum, or still the last one's. One k-point can split bonds that should be equal, by as much as 6% for a soft centre in a narrow gap, and so a splitting of that size doesn't show a real distortion. A guest's move off its site may be false too. Orbitals are Kohn–Sham ones at the supercell's one k-point, which misses the band edges, and count from that functional's own valence-band top with no correction for the cell's charge, so they aren't transition levels. The nearest atoms needn't all be bonded.", "host_band_edges_on_r²SCAN+rVV10's_structure_with_the_mean_potentials_aligned": {"r²SCAN+rVV10": {"valence_band_top_eV": 0.0, "conduction_band_bottom_eV": 4.76}, "HSE06": {"valence_band_top_eV": -0.55, "conduction_band_bottom_eV": 4.96}}, "host_static_permittivity_in_r²SCAN_principal_values": [3.2, 6.3, 6.3], "r²SCAN+rVV10": {"moments_and_shares": "within VASP's atomic spheres", "nearest_atoms_of_the_replaced_atom_Å": {"B": [1.44, 1.44, 1.44]}, "by_charge": {"+1": {"no_atom_moved_in_this_functional": true, "nearest_atoms_Å": {"B": [1.8, 1.8, 1.8]}, "guest_off_its_site_Å": 0.86, "largest_move_of_a_host_atom_Å": 0.29, "the_cell's_moment_μB": 0, "highest_filled_orbital": {"eV": -0.12, "percent_on_the_guest": 0}, "lowest_empty_orbital": {"eV": 3.94, "percent_on_the_guest": 7}}, "0": {"nearest_atoms_Å": {"B": [1.82, 1.83, 1.84]}, "guest_off_its_site_Å": 1.03, "largest_move_of_a_host_atom_Å": 0.3, "the_cell's_moment_μB": 1, "moment_on_the_guest_μB": 0.03, "highest_filled_orbital": {"eV": 3.32, "percent_on_the_guest": 11}, "lowest_empty_orbital": {"eV": 4.06, "percent_on_the_guest": 8}}, "-1": {"nearest_atoms_Å": {"B": [1.88, 1.88, 1.89, 2.16]}, "guest_off_its_site_Å": 1.21, "largest_move_of_a_host_atom_Å": 0.33, "the_cell's_moment_μB": 0, "highest_filled_orbital": {"eV": 2.85, "percent_on_the_guest": 13}, "lowest_empty_orbital": {"eV": 5.09, "percent_on_the_guest": 0}}}}, "HSE06": {"moments_and_shares": "Hirshfeld's and Voronoi's, in our DFT code", "nearest_atoms_of_the_replaced_atom_Å": {"B": [1.44, 1.44, 1.44]}, "by_charge": {"+1": {"nearest_atoms_Å": {"B": [1.79, 1.79, 1.8]}, "guest_off_its_site_Å": 0.79, "largest_move_of_a_host_atom_Å": 0.25, "the_cell's_moment_μB": 0, "highest_filled_orbital": {"eV": -0.12, "percent_on_the_guest": 0}, "lowest_empty_orbital": {"eV": 4.82, "percent_on_the_guest": 9}}, "0": {"nearest_atoms_Å": {"B": [1.83, 1.83, 1.83]}, "guest_off_its_site_Å": 1.01, "largest_move_of_a_host_atom_Å": 0.27, "the_cell's_moment_μB": 1, "moment_on_the_guest_μB": 0.14, "highest_filled_orbital": {"eV": 3.75, "percent_on_the_guest": 11}, "lowest_empty_orbital": {"eV": 4.81, "percent_on_the_guest": 9}}, "-1": {"nearest_atoms_Å": {"B": [1.87, 1.87, 1.87, 2.13]}, "guest_off_its_site_Å": 1.2, "largest_move_of_a_host_atom_Å": 0.28, "the_cell's_moment_μB": 0, "highest_filled_orbital": {"eV": 3.15, "percent_on_the_guest": 11}, "lowest_empty_orbital": {"eV": 5.86, "percent_on_the_guest": 2}}}}, "DD-RSH-CAM": {"moments_and_shares": "Hirshfeld's and Voronoi's, in our DFT code", "nearest_atoms_of_the_replaced_atom_Å": {"B": [1.44, 1.44, 1.44]}, "by_charge": {"+1": {"nearest_atoms_Å": {"B": [1.79, 1.79, 1.8]}, "guest_off_its_site_Å": 0.75, "largest_move_of_a_host_atom_Å": 0.22, "the_cell's_moment_μB": 0, "highest_filled_orbital": {"eV": -0.13, "percent_on_the_guest": 0}, "lowest_empty_orbital": {"eV": 6.08, "percent_on_the_guest": 9}}, "0": {"nearest_atoms_Å": {"B": [1.82, 1.83, 1.83]}, "guest_off_its_site_Å": 0.97, "largest_move_of_a_host_atom_Å": 0.24, "the_cell's_moment_μB": 1, "moment_on_the_guest_μB": 0.14, "highest_filled_orbital": {"eV": 4.23, "percent_on_the_guest": 11}, "lowest_empty_orbital": {"eV": 6.09, "percent_on_the_guest": 9}}, "-1": {"nearest_atoms_Å": {"B": [1.86, 1.86, 1.86, 2.11]}, "guest_off_its_site_Å": 1.17, "largest_move_of_a_host_atom_Å": 0.24, "the_cell's_moment_μB": 0, "highest_filled_orbital": {"eV": 3.58, "percent_on_the_guest": 10}, "lowest_empty_orbital": {"eV": 7.07, "percent_on_the_guest": 2}}}}}, "structure": {"host": {"relaxed_in": "r²SCAN+rVV10", "relaxed_by": "our DFT code", "cell": {"a": 2.501, "c": 6.529}, "sites": [["B", "2c", "1/3", "2/3", 0.25], ["N", "2d", "1/3", "2/3", 0.75]], "starting_structure": "a measured one from the Crystallography Open Database"}, "defect_in_r²SCAN+rVV10": {"supercell_vectors_Å": [[3.751, -6.497, 6.529], [-7.502, 0.0, 6.529], [-5.001, -8.662, 0.0]], "the_16_nearest_atoms_from_the_guest_by_charge_Å": {"+1": [["B", 0.0, 1.62, -0.79], ["B", -1.4, -0.81, -0.79], ["B", 1.42, -0.82, -0.76], ["B", 0.01, -0.01, 2.7], ["N", -1.27, 2.2, -0.94], ["N", -2.54, 0.0, -0.95], ["N", 1.28, 2.19, -0.96], ["N", -1.26, -2.2, -0.96], ["N", 2.56, -0.01, -0.9], ["N", 1.28, -2.21, -0.91], ["N", 1.26, -0.73, 2.65], ["N", 0.01, 1.44, 2.66], ["N", -1.25, -0.73, 2.65], ["B", -2.51, 1.45, -0.91], ["B", 2.53, 1.45, -0.91], ["B", 0.01, -2.91, -0.92]], "0": [["B", -1.32, -0.78, -0.99], ["B", 0.03, 1.55, -0.97], ["B", 1.36, -0.77, -0.97], ["B", 0.02, 0.0, 2.49], ["N", -2.5, 0.01, -1.13], ["N", -1.25, 2.18, -1.11], ["N", -1.23, -2.19, -1.15], ["N", 1.29, -2.19, -1.11], ["N", 2.55, 0.01, -1.1], ["N", 1.3, 2.19, -1.13], ["N", -1.24, -0.73, 2.54], ["N", 0.02, 1.45, 2.54], ["N", 1.28, -0.73, 2.53], ["B", -2.5, 1.46, -1.08], ["B", 0.03, -2.9, -1.1], ["B", 2.54, 1.45, -1.09]], "-1": [["B", 0.01, 1.43, -1.22], ["B", -1.22, -0.71, -1.24], ["B", 1.23, -0.71, -1.24], ["B", 0.0, 0.0, 2.16], ["N", 0.0, 1.47, 2.36], ["N", -1.28, -0.73, 2.36], ["N", 1.27, -0.73, 2.38], ["N", -1.25, 2.16, -1.3], ["N", -2.49, 0.01, -1.32], ["N", -1.23, -2.17, -1.35], ["N", 1.27, 2.16, -1.33], ["N", 2.51, 0.01, -1.33], ["N", 1.25, -2.17, -1.34], ["B", -2.5, 1.45, -1.28], ["B", 0.01, -2.9, -1.31], ["B", 2.52, 1.45, -1.3]]}}}, "notes": {"on all the methods": ["Charges from +1 to −1 were calculated, in a supercell of 96 atoms whose images lie 9.9 Å apart. There, at one mean-value k-point, away from Γ, VASP relaxed 25 defect structures with PBEsol, and then, with r²SCAN+rVV10, the best at each charge that the defect held. A relaxation stops, often at its first step in the second functional, once it is predicted to gain under 4 meV more in the first or 8 meV in the second (16 after its first step), and that gain is counted. One that runs out of steps may have up to 50 meV left. The size correction (after Kumagai and Oba) uses a static permittivity of 3.2 to 6.3 by axis. Of the structures in PBEsol, 12 began from random distortions, at charges of +1, 0 and −1. Where PBEsol left other forms near the best there, the lowest few were relaxed in r²SCAN+rVV10 too. Last, three in PBEsol began from the best structure of a nearby charge. That stage found no clearly lower state that is counted.", "Each layer's mean position in its plane was held, since in a supercell one defect can make whole layers slide, as it couldn't in a large crystal.", "Only the nearest neighbours are listed, so longer bonds may be left out.", "Every value leaves out spin–orbit coupling, which in r²SCAN+rVV10 hardly changes the host's gap.", "The host was relaxed with its symmetry kept. On a coarser k-mesh that both codes took, VASP's gap with the supercell's PAW files differs from our DFT code's in HSE06 by −0.008 eV (−0.1%), and in DD-RSH-CAM by −0.008 eV (−0.1%).", "DD-RSH-CAM's share of exact exchange comes from the electronic permittivity in r²SCAN, and wasn't made self-consistent. Fitted to the screening in the random-phase approximation on r²SCAN's bands, its inverse range is 1.42 Å⁻¹.", "The search can still miss a lower structure. In 91 settled defects of a random sample, twelve further random starting structures at each charge that they held lowered the least energy at some Fermi level by over 0.1 eV in 11, in r²SCAN's first supercell. The median of those falls was 0.4 eV (17% of the gap), and the largest 1.9 eV. Counting unstable charges too, 27 of 424 states fell by over 0.1 eV. This record's values include no such further random structures.", "To scale any error here, 0.1 eV is 1.8% of this crystal's gap in HSE06. The tests and other runs of ours that the methods' notes cite mostly used earlier builds of the programs."], "on r²SCAN+rVV10": ["Aligned by the mean electrostatic potential, HSE06's valence-band top lies 0.55 eV below r²SCAN+rVV10's, and its conduction-band bottom 0.21 eV above r²SCAN+rVV10's, whose gap is 4.76 eV with the supercell's settings. Unless it is said below, a deep level stays put while those edges move, so its depth changes by that edge's shift.", "With r²SCAN+rVV10, VASP also relaxed the states that are stable or nearly so in a larger supercell, of 200 atoms whose images lie 12.5 Å apart, and corrected them likewise. That changed their energies by −0.02 eV at +1, −0.04 eV at 0 and −0.06 eV at −1. The results include those changes, while the structures and the relaxation that follows a capture are the first cell's. Any other charge takes the change of the nearest one that was repeated. Counting from the valence-band top, the first cell alone gave (+1/0) at 3.92 eV; (0/−1) at 4.43 eV.", "At a charge of +1, it has 3 B at 1.80 Å, where N had 3 B at 1.44 Å, and lies 0.9 Å off the site. At a charge of 0, with one unpaired electron and 45% of the atoms' spin on three B, it has 3 B at 1.83 Å, where N had 3 B at 1.44 Å, and lies 1.0 Å off the site. At a charge of −1, it has 4 B at 1.88 to 2.16 Å, where N had 3 B at 1.44 Å, and lies 1.2 Å off the site.", "At a charge of 0 the defect can capture a hole from the valence-band top, which frees 3.89 eV. The atoms then move, by 1.2 amu^½ Å in mass-weighted distance, and give 0.61 eV to phonons, so the emission peaks at 3.29 eV. Of that relaxation, 0.14 eV is the correction for the cell's size, mostly for the ions' polarisation beyond it. The motion and its forces are only those within the cell. By the forces that set off that motion, the phonons' mean energy is 97 meV, and so the Huang–Rhys factor is 6.3. That makes the band 0.57 eV wide at half its height in the cold, and 0.58 eV at 300 K. The two states' parabolas cross 4.5 eV up, which is the classical barrier to capture without light. Any error in HSE06's gap passes into these energies. Stiff modes rule the phonons' mean energy, so the Huang–Rhys factor is a lower bound. In our tests of an earlier version of this method in GaN, emission peaks were 0.15 to 0.9 eV too low, or 4 to 26% of its gap.", "N₂ is taken as no richer than at 1000 K and 1 bar, and all else is at 0 K.", "The supercell's shape and volume were held, and the strain around this S reaches its images, so the formation energies may be too high or too low.", "HSE06 often makes so wide a gap too narrow, by a few tenths of an eV or, in the widest, by over 2 eV, so levels may lie further from one edge or both than is given, and one just inside the true gap may be missed. The edges' error also passes into the formation energies of charged states, and of those with a shallow or localised carrier.", "The chemical potentials rest on energies at 0 K in r²SCAN+rVV10, by our DFT code, of the elements, the host and any competing phases, each relaxed within its symmetry and searched for lower magnetic states in small cells. Those phases were picked from lists of known and predicted crystals by earlier calculations and learned potentials' estimates, so one may have been missed. Unmeasured cells that seem to be only the host with a little of the guest weren't counted.", "The formation energy depends only on the difference between the two chemical potentials, and other pairs may give the same.", "The potentials depend on a compound of which our lists have no measured structure. If it isn't really so stable, the defect would usually cost less."], "on HSE06": ["Our DFT code then relaxed the perfect cell and three of the defect's structures in HSE06, on the same lattice but without dispersion forces. The perfect cell's atoms hardly moved. The valence-band top is the perfect cell's highest level, moved by HSE06's step from its k-point to the true top, and the gap of 5.5 eV is HSE06's by our DFT code.", "At each structure's end our DFT code searched for a lower electronic state, with the net spin free. The atoms were held in that search, so it can miss a state that is lower only once they have moved. For the states that count it found none more than 0.03 eV lower.", "With r²SCAN+rVV10, VASP also relaxed the states that are stable or nearly so in a larger supercell, of 200 atoms whose images lie 12.5 Å apart, and corrected them likewise. That changed their energies by −0.02 eV at +1, −0.04 eV at 0 and −0.06 eV at −1. HSE06 wasn't run in that cell, and its energies at those charges are given the same changes. Any other charge takes the change of the nearest one that was repeated.", "As the Fermi level rises through the gap, the defect's charge goes from +1 to 0, then −1. (+1/0) lies 4.00 eV above the valence-band top and 1.52 eV below the conduction-band bottom. (0/−1) lies 4.40 eV above the valence-band top and 1.11 eV below the conduction-band bottom.", "Counting from the valence-band top, the study from r²SCAN+rVV10's energies, in the same gap, has (+1/0) at 3.89 eV; (0/−1) at 4.40 eV.", "At a charge of +1, it has 3 B at 1.79 Å, where N had 3 B at 1.44 Å, and lies 0.8 Å off the site. At a charge of 0, with one unpaired electron and 51% of the atoms' spin on one S and three B, it has 3 B at 1.83 Å, where N had 3 B at 1.44 Å, and lies 1.0 Å off the site. At a charge of −1, it has 4 B at 1.87 to 2.13 Å, where N had 3 B at 1.44 Å, and lies 1.2 Å off the site.", "The defect's own relaxation in HSE06 gained 0.03 eV at +1, 0.02 eV at 0 and 0.02 eV at −1.", "At a charge of 0 the defect can capture a hole from the valence-band top, which frees 4.00 eV. The atoms then move, by 1.5 amu^½ Å in mass-weighted distance, and give 0.64 eV to phonons, so the emission peaks at 3.36 eV. Of that relaxation, 0.14 eV is the correction for the cell's size, mostly for the ions' polarisation beyond it. The motion and its forces are only those within the cell. By the forces that set off that motion, the phonons' mean energy is 94 meV, and so the Huang–Rhys factor is 6.8. That makes the band 0.58 eV wide at half its height in the cold, and 0.59 eV at 300 K. The two states' parabolas cross 4.4 eV up, which is the classical barrier to capture without light. Any error in HSE06's gap passes into these energies. Stiff modes rule the phonons' mean energy, so the Huang–Rhys factor is a lower bound. This hybrid's light, as it's calculated here, wasn't checked against measurement.", "HSE06 often makes so wide a gap too narrow, by a few tenths of an eV or, in the widest, by over 2 eV, so levels may lie further from one edge or both than is given, and one just inside the true gap may be missed."], "on DD-RSH-CAM": ["Our DFT code then relaxed the perfect cell and three of the defect's structures in DD-RSH-CAM, on the same lattice but without dispersion forces. The perfect cell's atoms hardly moved. The valence-band top is the perfect cell's highest level, moved by DD-RSH-CAM's step from its k-point to the true top, and the gap of 6.7 eV is DD-RSH-CAM's by our DFT code. DD-RSH-CAM's share of exact exchange falls from 100% at short range to 26% at long range, which is the inverse of the crystal's electronic permittivity, and is half way between at 0.3 Å.", "At each structure's end our DFT code searched for a lower electronic state, with the net spin free. The atoms were held in that search, so it can miss a state that is lower only once they have moved. For the states that count it found none more than 0.03 eV lower.", "With r²SCAN+rVV10, VASP also relaxed the states that are stable or nearly so in a larger supercell, of 200 atoms whose images lie 12.5 Å apart, and corrected them likewise. That changed their energies by −0.02 eV at +1, −0.04 eV at 0 and −0.06 eV at −1. DD-RSH-CAM wasn't run in that cell, and its energies at those charges are given the same changes. Any other charge takes the change of the nearest one that was repeated.", "As the Fermi level rises through the gap, the defect's charge goes from +1 to 0, then −1. (+1/0) lies 4.85 eV above the valence-band top and 1.88 eV below the conduction-band bottom. (0/−1) lies 5.25 eV above the valence-band top and 1.48 eV below the conduction-band bottom.", "Counting from the valence-band top, the study from r²SCAN+rVV10's energies, in HSE06's gap of 5.5 eV, has (+1/0) at 3.89 eV; (0/−1) at 4.40 eV. That puts (+1/0) 1.62 eV and (0/−1) 1.11 eV below HSE06's conduction-band bottom.", "At a charge of +1, it has 3 B at 1.79 Å, where N had 3 B at 1.44 Å, and lies 0.8 Å off the site. At a charge of 0, with one unpaired electron and 51% of the atoms' spin on one S and three B, it has 3 B at 1.83 Å, where N had 3 B at 1.44 Å, and lies 1.0 Å off the site. At a charge of −1, it has 4 B at 1.86 to 2.11 Å, where N had 3 B at 1.44 Å, and lies 1.2 Å off the site.", "The defect's own relaxation in DD-RSH-CAM gained 0.06 eV at +1, 0.05 eV at 0 and 0.05 eV at −1.", "At a charge of 0 the defect can capture a hole from the valence-band top, which frees 4.85 eV. The atoms then move, by 1.4 amu^½ Å in mass-weighted distance, and give 0.63 eV to phonons, so the emission peaks at 4.22 eV. Of that relaxation, 0.14 eV is the correction for the cell's size, mostly for the ions' polarisation beyond it. The motion and its forces are only those within the cell. By the forces that set off that motion, the phonons' mean energy is 97 meV, and so the Huang–Rhys factor is 6.4. That makes the band 0.58 eV wide at half its height in the cold, and 0.59 eV at 300 K. The two states' parabolas cross 7.1 eV up, which is the classical barrier to capture without light. Any error in DD-RSH-CAM's gap passes into these energies. Stiff modes rule the phonons' mean energy, so the Huang–Rhys factor is a lower bound. This hybrid's light, as it's calculated here, wasn't checked against measurement."]}, "run_times": ["HSE06 single point, with a search for lower states, in our DFT code (96 atoms): 127 s on 8 vCPUs (AMD EPYC).", "HSE06 relaxation, with a search for lower states, in our DFT code (96 atoms): 59 s on 8 vCPUs (AMD EPYC).", "HSE06 band edges of the host in our DFT code (4 atoms): 4 s on 16 vCPUs (AMD EPYC).", "HSE06 relaxation, with a search for lower states, in our DFT code, 3 runs (96 atoms): 13 to 22 s each on one H200.", "DD-RSH-CAM single point, with a search for lower states, in our DFT code (96 atoms): 214 s on 8 vCPUs (AMD EPYC).", "DD-RSH-CAM relaxation, with a search for lower states, in our DFT code (96 atoms): 92 s on 8 vCPUs (AMD EPYC).", "DD-RSH-CAM band edges of the host in our DFT code (4 atoms): 5 s on 16 vCPUs (AMD EPYC).", "DD-RSH-CAM relaxation, with a search for lower states, in our DFT code, 3 runs (96 atoms): 19 to 23 s each on one H200.", "HSE06 single point, with a search for lower states, in our DFT code (96 atoms): 9 s on one H200.", "DD-RSH-CAM single point, with a search for lower states, in our DFT code (96 atoms): 14 s on one H200.", "HSE06 single point of a reference in our DFT code, 2 runs (2 to 32 atoms): 8 to 83 s each on 8 vCPUs (AMD EPYC).", "r²SCAN+rVV10 single point, with a search for lower states, in our DFT code, 4 runs (96 atoms): 46 to 155 s each on 8 vCPUs (AMD EPYC, Intel Xeon).", "r²SCAN+rVV10 single point of a reference in our DFT code, 2 runs (2 to 32 atoms): 3 to 7 s each on 8 vCPUs (AMD EPYC).", "G₀W₀ of the host in our DFT code (4 atoms): 4 s on 32 vCPUs (AMD EPYC).", "G₀W₀ of a doped supercell in our DFT code, 2 runs (96 atoms): 58 to 61 s each on 16 vCPUs (AMD EPYC)."]}